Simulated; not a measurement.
{"material": "amorphous Ge₁₉Sn₁₅Te₆₆", "family": "selector and phase-change alloys", "design": {"base": "Te", "second": "Sn", "second_percent": 15, "third": "Ge", "third_percent": 19, "fourth": null, "fourth_percent": 0}, "nominal_atomic_percent": {"Ge": 19.0, "Sn": 15.0, "Te": 66.0}, "method": "One cell of this glass, which learned potentials quenched from the melt and DFT then relaxed. One cell's values scatter about the glass's. The melts were cooled under a load, which was chosen to bring six trial glasses near their measured densities. So fast a quench leaves more disorder than a real glass has, and the composition may really crystallise or unmix. The cells were relaxed in r²SCAN+rVV10 at one k-point, without spin, first by VASP and then more tightly by our DFT code, which moved this cell's atoms by up to 0.09 Å. The density, the neighbours, the spectrum and HSE06's levels are our DFT code's, of the cells as it left them. The moduli, the formation energy and any dielectric constant are VASP's, of the cells as VASP had left them. A cell counts as relaxed if no force is over 0.15 eV/Å. A learned potential proposes how the ions follow a strain or a field, and directions in which it slides are pinned. That can leave one cell's modulus a fifth too high. The moduli are Voigt's averages, an upper bound. Neighbours are counted within 0.4 Å of the sum of their covalent radii but not across four-membered rings, and their means are over the atoms. The mean bond length averages each kind of bond's median. The formation energy is from the elements' crystals and molecules, whose runs had their own cutoff and k-meshes, with no correction. The electrons' responses are plain r²SCAN's. The spectrum is our DFT code's, of independent electrons on a 2×2×2 mesh, with the empty bands raised by HSE06's shift. Tauc's line is fitted where α is 100,000 to 400,000 per cm. The index is at 1550 nm, from that spectrum alone. The index leaves out the defects' absorption, below the Tauc gap or under 0.25 eV in r²SCAN. A nearly gapless cell's index can be a fifth from the others'. In plain r²SCAN this cell's gap is 0.28 eV at Γ, but 0.02 eV on the spectrum's mesh, so a gap at Γ overstates its band gap.", "check_against_measurements": {"summary": "Against measurements on chalcogenide films and glasses, this method's mean error, and its root-mean-square error in a change, were: density 3% low and 4% (32 cases, and 1 with no value); Young's modulus 14% low and 20% (32 cases); index 7% high and 11% (18 cases); dielectric constant κ 4% high and 24% (8 cases, and 2 with no value); Tauc gap 22% low and 29% (27 cases). Over amorphous materials of all sorts, they were 1% high and 2% for 50 bond lengths, and 1% high and 13% for 53 coordination numbers. Between like materials the Tauc gap did no better than predicting no change. There were too few cases to judge dielectric constant κ. No formation energy or thermal conductivity was compared. The check didn't have our DFT code's relaxation, spectra and levels, so the errors with those are untested.", "properties": {"density": {"bar": "met", "least_change_taken_as_resolved": "10%"}, "Young's modulus": {"bar": "missed, with an error in a change of 20%, against a bar of 13% and 44% for predicting no change", "least_change_taken_as_resolved": "22%"}, "refractive index": {"bar": "missed, with an error in a change of 11%, against a bar of 3.5% and 22% for predicting no change", "least_change_taken_as_resolved": "13%"}, "mean bond length": {"bar": "missed, with an error in a change of 2.7% among films, against a bar of 2% and 22% for predicting no change", "least_change_taken_as_resolved": "4%"}, "mean coordination number": {"bar": "missed, with an error in a change of 13% (15% among films), against a bar of 10% and 69% for predicting no change", "least_change_taken_as_resolved": "17%"}}, "failed": {"Tauc gap, between like materials": "an error in a change of 29%, against a bar of 9% and 24% for predicting no change"}}, "atoms_in_the_cell": {"Ge": 19, "Sn": 15, "Te": 66}, "density_g_per_cm3": 5.677, "youngs_modulus_gpa": null, "mean_coordination": 2.74, "mean_bond_length_angstrom": 2.808, "formation_energy_ev_per_atom": -0.007, "refractive_index": 4.611, "bulk_modulus_gpa": null, "shear_modulus_gpa": null, "hse06_gap_between_levels_at_gamma_ev": 0.418, "failures": ["It gave no response to a field. As VASP had left it, its gap in r²SCAN is under 0.25 eV, which is too narrow for a finite field."], "structure_from_the_learned_potential": {"cubic_cell_side_angstrom": 14.943, "positions_angstrom": {"Ge": [[4.53, 4.497, 6.251], [9.266, 10.361, 13.38], [2.71, 13.77, 3.881], [0.43, 2.403, 4.075], [11.782, 11.332, 6.968], [8.312, 11.066, 5.637], [6.886, 13.597, 9.64], [0.849, 2.069, 7.515], [3.954, 7.241, 1.651], [2.732, 4.416, 9.549], [0.542, 1.202, 11.035], [4.863, 2.02, 11.348], [7.486, 8.646, 3.001], [7.14, 5.507, 10.46], [4.152, 9.994, 4.373], [2.939, 2.222, 1.394], [9.182, 3.493, 7.606], [10.603, 14.492, 14.252], [8.795, 13.459, 6.407]], "Sn": [[6.412, 8.282, 13.88], [11.542, 7.225, 14.075], [0.363, 7.071, 3.153], [8.657, 5.959, 4.721], [7.066, 1.201, 3.616], [11.343, 8.818, 4.235], [14.356, 0.953, 14.781], [12.362, 10.99, 11.625], [11.813, 2.531, 2.336], [0.234, 10.47, 5.514], [11.433, 5.027, 11.075], [13.069, 4.811, 6.952], [3.989, 12.598, 7.302], [6.698, 14.156, 13.363], [8.979, 2.21, 12.072]], "Te": [[12.883, 8.597, 1.627], [9.061, 8.588, 0.329], [1.318, 12.232, 12.374], [2.06, 13.527, 1.372], [2.099, 10.983, 9.884], [9.208, 5.386, 12.672], [8.442, 14.145, 0.851], [13.81, 13.037, 10.018], [9.603, 14.8, 4.386], [8.879, 14.065, 11.313], [6.527, 11.274, 8.555], [1.25, 14.626, 9.062], [6.282, 2.124, 13.684], [10.746, 13.377, 8.148], [13.525, 4.842, 13.007], [12.966, 1.691, 7.191], [13.389, 0.8, 4.606], [3.46, 7.073, 4.175], [10.783, 4.047, 5.285], [1.76, 6.909, 0.3], [7.071, 3.572, 5.559], [3.163, 8.455, 12.802], [2.585, 6.649, 8.253], [5.058, 12.826, 4.442], [12.322, 14.572, 1.437], [11.168, 2.678, 9.691], [4.817, 3.696, 2.514], [12.047, 2.749, 14.128], [7.059, 0.118, 7.48], [1.045, 13.308, 5.778], [6.844, 11.006, 12.807], [2.375, 1.122, 12.916], [3.845, 2.53, 8.161], [9.916, 9.528, 7.071], [11.3, 11.841, 14.238], [5.583, 5.49, 0.553], [2.286, 3.839, 13.849], [8.824, 6.092, 8.35], [13.2, 0.273, 11.907], [1.397, 9.91, 2.816], [4.386, 0.003, 0.547], [14.109, 9.152, 13.011], [5.271, 9.523, 1.413], [5.407, 6.357, 8.066], [14.279, 11.032, 1.315], [0.776, 4.411, 5.632], [3.048, 10.935, 14.067], [12.464, 11.575, 4.467], [11.589, 5.705, 1.837], [2.934, 1.445, 4.259], [7.152, 2.855, 9.895], [8.758, 2.277, 1.442], [4.727, 14.174, 10.921], [2.874, 9.838, 6.822], [6.456, 9.175, 5.612], [8.837, 5.253, 1.79], [3.944, 4.982, 11.835], [13.843, 10.473, 8.298], [4.454, 9.85, 10.592], [14.915, 3.385, 1.747], [12.327, 7.133, 9.465], [13.772, 7.746, 5.704], [10.224, 9.142, 11.29], [8.864, 10.94, 3.076], [0.211, 3.585, 9.779], [14.709, 7.484, 10.899]]}}, "structure_relaxed_by_dft": {"cubic_cell_side_angstrom": 15.019, "positions_angstrom": {"Ge": [[4.516, 4.584, 6.136], [9.282, 10.521, 13.404], [2.783, 13.773, 3.984], [0.455, 2.352, 4.17], [11.822, 11.377, 7.027], [8.219, 11.195, 5.798], [6.881, 13.696, 9.712], [0.906, 1.96, 7.493], [3.978, 7.278, 1.665], [2.688, 4.428, 9.548], [0.657, 1.115, 11.054], [4.652, 1.924, 11.364], [7.442, 8.699, 2.993], [7.375, 5.721, 10.387], [4.128, 9.995, 4.4], [3.008, 2.166, 1.589], [9.186, 3.31, 7.839], [10.702, 14.706, 14.29], [8.908, 13.632, 6.501]], "Sn": [[6.504, 8.353, 14.014], [11.52, 7.237, 13.993], [14.777, 6.993, 3.103], [9.019, 6.041, 4.907], [7.261, 1.363, 3.769], [11.201, 8.989, 4.239], [14.555, 0.918, 14.845], [12.464, 11.063, 11.814], [11.996, 2.617, 2.271], [0.186, 10.36, 5.516], [11.495, 4.997, 11.117], [12.93, 4.47, 7.078], [4.023, 12.599, 7.404], [6.693, 14.29, 13.482], [8.876, 2.255, 12.079]], "Te": [[12.78, 8.855, 1.624], [9.157, 8.702, 0.263], [1.304, 12.144, 12.339], [2.12, 13.523, 1.463], [2.138, 10.969, 9.892], [9.218, 5.485, 12.663], [8.512, 14.401, 0.813], [13.903, 12.955, 10.063], [9.771, 14.958, 4.49], [8.854, 14.203, 11.404], [6.618, 11.391, 8.545], [1.377, 14.676, 9.05], [6.191, 2.161, 13.653], [10.839, 13.412, 8.28], [13.608, 4.886, 13.033], [13.031, 1.518, 7.299], [13.434, 0.772, 4.64], [3.377, 7.169, 4.167], [10.89, 3.878, 5.162], [1.768, 6.942, 0.244], [7.163, 3.808, 5.615], [3.246, 8.439, 12.712], [2.523, 6.695, 8.267], [5.155, 12.895, 4.598], [12.408, 14.704, 1.417], [11.218, 2.569, 9.872], [4.951, 3.729, 2.557], [12.239, 2.718, 14.143], [7.171, 0.211, 7.616], [1.035, 13.24, 5.798], [6.807, 11.12, 12.959], [2.385, 1.29, 12.98], [3.811, 2.6, 8.064], [9.919, 9.608, 7.116], [11.296, 12.005, 14.32], [5.655, 5.556, 0.61], [2.279, 4.391, 13.974], [9.217, 6.022, 8.386], [13.424, 0.104, 11.944], [1.329, 9.613, 2.809], [4.348, 14.972, 0.587], [14.125, 9.11, 13.147], [5.262, 9.603, 1.387], [5.253, 6.415, 8.011], [14.465, 11.153, 1.442], [0.502, 4.474, 5.629], [3.066, 10.888, 14.073], [12.525, 11.637, 4.512], [11.716, 5.796, 1.674], [3.014, 1.398, 4.303], [7.142, 3.024, 9.867], [8.814, 2.365, 1.455], [4.712, 14.122, 11.06], [2.834, 9.829, 6.807], [6.456, 9.147, 5.537], [8.972, 5.388, 1.899], [3.966, 5.035, 11.8], [13.896, 10.454, 8.294], [4.486, 9.77, 10.559], [0.013, 3.259, 1.745], [12.445, 7.106, 9.56], [13.861, 7.761, 5.756], [10.212, 9.439, 11.231], [8.954, 10.938, 3.184], [0.22, 3.472, 9.742], [14.819, 7.572, 10.971]]}}, "structure_as_vasp_had_left_it": {"cubic_cell_side_angstrom": 15.03, "positions_angstrom": {"Ge": [[4.517, 4.617, 6.148], [9.282, 10.521, 13.415], [2.776, 13.789, 3.983], [0.457, 2.357, 4.169], [11.832, 11.388, 7.021], [8.252, 11.189, 5.76], [6.879, 13.7, 9.726], [0.937, 1.954, 7.502], [3.972, 7.284, 1.664], [2.703, 4.444, 9.559], [0.662, 1.115, 11.069], [4.669, 1.955, 11.379], [7.452, 8.693, 2.982], [7.345, 5.695, 10.411], [4.139, 10.014, 4.394], [3.012, 2.166, 1.583], [9.182, 3.359, 7.797], [10.702, 14.711, 14.295], [8.893, 13.626, 6.503]], "Sn": [[6.489, 8.353, 14.023], [11.562, 7.233, 14.051], [14.869, 6.969, 3.137], [9.03, 6.059, 4.907], [7.251, 1.357, 3.771], [11.252, 8.965, 4.242], [14.553, 0.941, 14.836], [12.452, 11.082, 11.797], [12.006, 2.595, 2.285], [0.186, 10.377, 5.513], [11.496, 5.004, 11.142], [12.95, 4.44, 7.145], [4.022, 12.606, 7.413], [6.704, 14.317, 13.481], [8.888, 2.276, 12.078]], "Te": [[12.818, 8.824, 1.624], [9.157, 8.692, 0.26], [1.305, 12.162, 12.336], [2.106, 13.539, 1.457], [2.145, 10.969, 9.887], [9.221, 5.495, 12.682], [8.507, 14.399, 0.817], [13.907, 12.968, 10.066], [9.766, 14.966, 4.498], [8.866, 14.223, 11.406], [6.626, 11.392, 8.562], [1.4, 14.686, 9.068], [6.207, 2.175, 13.678], [10.828, 13.411, 8.285], [13.623, 4.89, 13.039], [13.055, 1.487, 7.31], [13.451, 0.762, 4.641], [3.36, 7.166, 4.169], [10.887, 3.877, 5.229], [1.76, 6.96, 0.24], [7.163, 3.819, 5.6], [3.26, 8.453, 12.715], [2.538, 6.712, 8.275], [5.149, 12.894, 4.588], [12.415, 14.709, 1.411], [11.21, 2.601, 9.843], [4.966, 3.727, 2.559], [12.22, 2.738, 14.17], [7.146, 0.194, 7.615], [1.046, 13.257, 5.824], [6.802, 11.147, 13.007], [2.381, 1.288, 13.008], [3.824, 2.611, 8.071], [9.937, 9.606, 7.104], [11.304, 12.004, 14.321], [5.661, 5.571, 0.607], [2.275, 4.396, 13.985], [9.168, 6.058, 8.391], [13.426, 0.115, 11.952], [1.34, 9.632, 2.814], [4.356, 14.971, 0.585], [14.122, 9.126, 13.122], [5.259, 9.614, 1.391], [5.279, 6.437, 8.036], [14.477, 11.143, 1.421], [0.493, 4.477, 5.638], [3.07, 10.908, 14.076], [12.543, 11.647, 4.504], [11.745, 5.784, 1.727], [3.026, 1.403, 4.303], [7.123, 2.996, 9.875], [8.822, 2.344, 1.461], [4.717, 14.142, 11.09], [2.835, 9.836, 6.806], [6.471, 9.162, 5.541], [8.993, 5.376, 1.918], [3.982, 5.038, 11.819], [13.903, 10.469, 8.303], [4.51, 9.795, 10.563], [0.003, 3.272, 1.745], [12.407, 7.107, 9.55], [13.885, 7.775, 5.765], [10.189, 9.472, 11.213], [8.986, 10.924, 3.162], [0.233, 3.477, 9.749], [14.797, 7.558, 10.954]]}}, "notes_on_the_results": {"why_null": "Values of youngs_modulus_gpa, bulk_modulus_gpa and shear_modulus_gpa that aren't known to be sound are left out."}, "run_times": ["melt and quench on a learned NEP in LAMMPS, and an anneal on PET-MAD-S 1.6, 6 runs (100 atoms): 894 to 1,059 s each on 4 vCPUs (AMD EPYC).", "r²SCAN+rVV10 relaxation in our DFT code, 6 runs (100 atoms): 74 to 549 s each on 8 vCPUs (AMD EPYC, Intel Xeon).", "r²SCAN optical spectrum and HSE06 levels in our DFT code, 6 runs (100 atoms): 123 to 239 s each on 16 vCPUs (AMD EPYC, Intel Xeon)."]}